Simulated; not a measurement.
{"formula": "K4LiCe3S8", "space_group": "R-3m", "property": "magnetic ground state among collinear orders", "method": {"name": "r²SCAN+rVV10", "program": "dft", "known_error": "On compounds of Ce, Yb and the actinides in our tests, it told rightly whether a magnet has a net moment or is an antiferromagnet in 29 of 41, and gave moments to 30 of 43 that have no magnetic order. Its competing phases and elements may have used any of our builds. Put on one zero, their energies agreed within 0.13 meV per atom in nine of ten, but about one magnetic run in fifty ended in another state."}, "notes": ["The moments are spins alone, and a site's is that within a sphere whose radius is about 0.4 of its atom's shortest bond.", "The polarisation is averaged over about 0.1 eV.", "r²SCAN leaves the 4f electron of trivalent Ce at the Fermi level, which can make an insulator a metal. A partly filled 4f shell has several states in r²SCAN, and a calculation can end in one that is up to 0.1 eV per atom above the lowest.", "r²SCAN+rVV10 can give a metal moments that are too large, or that the real one lacks, and can choose the wrong order.", "The moment on Ce is the spin alone, without the orbital moment, which opposes the spin and is usually larger."], "caution": "Some of these results are doubtful; see the notes after them.", "values": {"magnetic_order": "ferromagnetic", "kind_of_order_is_decided_in_this_method": false, "net_moment_μB_per_formula_unit": 1.0, "magnetisation_T": 0.028, "site_moments_μB": {"Ce": 0.39}, "spin_polarisation_at_fermi_level_percent": 100, "whole_band_gap_of_the_insulating_spin_eV": 1.84, "list_of_orders": [{"order": "parallel spins", "energy_meV_per_magnetic_atom": 0}, {"order": "spins opposed in none of the Ce–Ce pairs at 4.10 Å, none at 7.11 Å and all at 7.59 Å", "energy_meV_per_magnetic_atom": 0.6}, {"order": "spins opposed in 2/3 of the Ce–Ce pairs at 4.10 Å, 1/3 at 7.11 Å and 1/3 at 7.59 Å", "energy_meV_per_magnetic_atom": 3.1}, {"order": "spins opposed in 2/3 of the Ce–Ce pairs at 4.10 Å, 2/3 at 7.11 Å and 1/3 at 7.59 Å", "energy_meV_per_magnetic_atom": 3.2}]}, "structure": {"cell": {"a": 8.208, "c": 21.627}, "sites": [["K", "3a", 0, 0, 0], ["K", "9e", 0.5, 0, 0], ["Li", "3b", 0, 0, 0.5], ["Ce", "9d", 0.5, 0, 0.5], ["S", "6c", 0, 0, 0.2367], ["S", "18h", 0.1621, 0.8379, 0.0994]], "relaxed_in": "r²SCAN+rVV10", "starting_structure": "a calculated one from the Alexandria database"}, "ground_state": {"method": "r²SCAN+rVV10", "program": "dft", "energy_above_hull_meV_per_atom": 22}, "notes_on_the_results": {"notes": ["By their coarse meshes of k-points, the list's energies can be several meV off.", "The magnetic order is undecided, since the lowest states are too close to rank with confidence. One of them has opposed spins and no net moment, and the values are for another.", "This is the lowest state found from six collinear starts. The list's distances and energies, per Ce, are from rougher runs with fewer k-points, on the structure relaxed from parallel spins. With the full k-points, and relaxed only where that promised a gain, the best other state lies within 0.1 meV per Ce of it. The list leaves out further states, from +3.2 up.", "The ground state's Fermi level lies less than 0.1 eV above a gap of about 1.0 eV, with 1 electron between them for every 16 atoms, and less than 0.1 eV below a gap of about 0.4 eV, with 2 holes between them for every 16 atoms. It is a half-metal, with its gap in the minority spin."]}}